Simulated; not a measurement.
{"formula": "TiTa2C3", "space_group": "Immm", "property": "plasma frequency and Fermi velocity", "method": {"name": "r²SCAN", "program": "The DFT code and BoltzTraP2 26.3.1", "known_error": "In our tests on 28 metals, its plasma frequencies missed the measured ones by 13% in the median and were mostly too high, most of all in the magnets Fe and FeSn, at 1.7 and 2.6 times the measured."}, "notes": ["BoltzTraP2 interpolated the bands from 454 irreducible k-points. The sums over the Fermi surface are at 300 K, without spin–orbit coupling. The plasma frequency is Drude's, unscreened. All electrons are taken to have one mean free path λ, which isn't calculated. Correlations that make electrons heavier are left out."], "values": {"plasma_frequency_eV": 6.79, "rms_fermi_velocity_1e5_m_per_s": 8.1, "resistivity_times_mean_free_path_1e-16_ohm_m2": 8.96, "lowest_plasma_frequency_eV": 6.41, "highest_plasma_frequency_eV": 7.0, "resistivity_times_mean_free_path_along_best_axis_1e-16_ohm_m2": 8.47, "resistivity_times_mean_free_path_along_worst_axis_1e-16_ohm_m2": 9.86}, "structure": {"cell": {"a": 3.129, "b": 4.416, "c": 9.382}, "sites": [["Ti", "2a", 0, 0, 0], ["Ta", "4i", 0, 0, 0.3353], ["C", "2d", 0.5, 0, 0.5], ["C", "4j", 0.5, 0, 0.1646]], "relaxed_in": "r²SCAN", "starting_structure": "a calculated one from the Alexandria database"}, "ground_state": {"method": "r²SCAN", "program": "dft", "energy_above_hull_meV_per_atom": 0, "magnetic_order": "none"}, "notes_on_the_results": {"notes": ["The plasma frequency is 7.00 eV along b, 6.93 along a and 6.41 along c, with a root mean square of 6.79.", "The resistivity times λ is 8.47 × 10⁻¹⁶ Ω m² along b, 8.66 along a and 9.86 along c, with a harmonic mean of 8.96."]}, "run_times": {"this_property": ["r²SCAN single point with band energies, 3 runs (6 atoms, 648 k-points): from 7 s (bands at 192 k-points) to 13 s (bands at 454 k-points) on 4 vCPUs (AMD EPYC), summing to 31 s.", "BoltzTraP2, band interpolation and Boltzmann transport, 2 runs (6 atoms, 4 bands): 9 s (192 irreducible k-points) and 11 s (454 irreducible k-points) on 4 vCPUs (AMD EPYC).", "Together these used 3.4 vCPU-minutes."]}}